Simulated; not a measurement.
{"formula": "C2H5N3S2", "space_group": "P2_1", "property": "refractive index and optical absorption", "method": {"name": "r²SCAN+rVV10 by independent particles, moved to HSE06's gap, without excitons, local fields, phonons or spin–orbit coupling", "program": "dft", "known_error": "In our tests on three crystals of molecules or rare-gas atoms the refractive index was 6 to 9% too high, partly because their relaxed cells are denser than the measured ones."}, "notes": ["Local fields, which are strong in a molecule or a molecular ion, would lower the index most along its bonds, and can halve the birefringence.", "The onsets rest on HSE06's gap, which is too narrow in such crystals, and leave out excitons, which lower a real edge and so take back much of that error, or reverse it. In our two tests, that gap lay 0.3 and 0.4 eV above the measured edge of absorption.", "Coordinates of k are in the reciprocal axes of the conventional cell.", "The remaining notes are on the crystal's structure and ground state.", "In a crystal of molecules, the gap in r²SCAN+rVV10 was typically 35 to 45% narrower than by G₀W₀ in our tests."], "caution": "The crystal's structure or ground state is in some doubt; see the notes after the results.", "values": {"refractive_index_at_long_wavelengths": 1.97, "electronic_permittivity": 3.89, "refractive_index_at_589_nm": 2.06, "refractive_index_at_589_nm_by_polarisation": {"at 34° from a": 1.74, "at 16° from c": 2.11, "along b": 2.29}, "birefringence_at_long_wavelengths": 0.446, "birefringence_at_589_nm": 0.547, "abbe_number": 13, "onset_of_direct_absorption_at_1_per_μm_eV": 3.36, "onset_above_band_gap_eV": 0.18, "onset_of_direct_absorption_at_10_per_μm_eV": 3.65, "direct_absorption_at_589_nm_per_μm": 0, "efficiency_of_an_ideal_solar_cell_0.5_μm_thick_by_direct_absorption_percent": 2.0}, "structure": {"cell": {"a": 4.18, "b": 10.269, "c": 12.738, "beta": 108.19}, "sites": [["C", "2a", 0.0447, 0, 0.152], ["C", "2a", 0.1208, 0.5314, 0.6765], ["C", "2a", 0.3969, 0.4867, 0.3392], ["C", "2a", 0.4363, 0.9657, 0.8336], ["H", "2a", -0.0029, 0.6614, 0.9443], ["H", "2a", 0.1619, 0.0247, 1.0091], ["H", "2a", 0.1514, 0.8357, 0.242], ["H", "2a", 0.1262, 0.3328, 0.3711], ["H", "2a", 0.213, 0.6501, 0.8112], ["H", "2a", 0.2162, 0.4548, 0.469], ["H", "2a", 0.2867, 0.8404, 0.1229], ["H", "2a", 0.3611, 0.1522, 0.676], ["H", "2a", 0.386, 0.3282, 0.2466], ["H", "2a", 0.4929, 0.6412, 0.4409], ["N", "2a", 0.066, 0.0662, 0.0654], ["N", "2a", 0.1098, 0.5614, 0.7817], ["N", "2a", 0.1644, 0.8809, 0.1719], ["N", "2a", 0.2353, 0.4206, 0.3962], ["N", "2a", 0.4305, 0.4257, 0.2478], ["N", "2a", 0.5229, 0.6027, 0.3714], ["S", "2a", 0.0133, 0.8886, 0.3859], ["S", "2a", 0.2798, 0.6539, 0.6173], ["S", "2a", 0.3138, 0.1196, 0.8439], ["S", "2a", 0.4169, 0.843, 0.9222]], "relaxed_in": "r²SCAN+rVV10", "starting_structure": "a calculated one from the Materials Project"}, "ground_state": {"method": "r²SCAN+rVV10", "program": "dft", "energy_above_hull_meV_per_atom": 71, "magnetic_order": "none"}, "notes_on_the_results": {"notes": ["Every transition is moved up by 0.80 eV, which makes the least direct gap 3.24 eV, as in HSE06. The band gap in HSE06 is 3.18 eV, and without phonons nothing is absorbed between the two.", "The transition across r²SCAN+rVV10's least direct gap, at a point near k = (0.25, 0, −0.62), is forbidden or nearly so: its Kane energy 2|p|²/m is under 0.01 eV. The first transition at that point whose mean Kane energy is 1 eV or more lies 1.01 eV higher.", "Some polarisation reaches 1 per μm at 3.33 eV, and at 3.54 eV all of them do, a spread of 0.21 eV. The first polarisation lies along b and the last nearly perpendicular to the bc plane, 90° apart.", "Up to 10 eV, the mean ε₂, smoothed by 0.1 eV, has peaks of 5.3 at 4.2 eV, 3.0 at 5.2 eV and 5.6 at 7.9 eV.", "Sunlight (AM1.5G) offers 1.1 mA/cm² above the band gap of 3.18 eV, of which a film 500 nm thick on a mirror, with no reflection at its front, absorbs 0.8 by direct transitions. With only the radiative loss of a perfect absorber with that gap, a film's efficiency would be 2.0%.", "The remaining notes are on the crystal's structure and ground state.", "Learned potentials relaxed some other structures of this formula and put them higher, and DFT didn't calculate them, so one may still be lower."]}, "run_times": {"this_property": ["HSE06 single point with band energies (48 atoms, 24 k-points, bands at 7 k-points): 44 s on 32 vCPUs (Intel Xeon).", "r²SCAN+rVV10 single point with independent-particle optics (48 atoms, 45 k-points, 202 bands, k·p interpolation between the k-points): 54 s on 16 vCPUs (Intel Xeon).", "r²SCAN+rVV10 single point with independent-particle optics (48 atoms, 45 k-points, 1 k-point for the optics, 64 empty bands): 39 s on 16 vCPUs (Intel Xeon).", "Together these used 48 vCPU-minutes."]}}